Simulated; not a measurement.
{"reaction": "Ta(OH)3 → Ta(OH)2 + OH", "what": "Loss of OH from trihydroxotantalum as a radical, in the gas", "ligands": {"OH": "hydroxo"}, "about": "Each species is calculated as one uncharged molecule in vacuum, in its lowest form found, whatever its form in a real solid, liquid or vapour. Molecules are chosen to fill series, and some have never been made.", "series": ["Loss of OH from M(OH)3 as a radical, in the gas", "Loss of X from TaX3 as a radical, in the gas", "Loss of OH from Ta(OH)ₙ as a radical, in the gas"], "method": {"program": "The DFT code, in Gaussian basis sets, with all electrons and scalar relativity (X2C).", "structures": "Shapes, conformers and spins were searched with the learned potential OrbMol-v2. The lowest few of each spin were then relaxed in PBE0-D3(BJ), which also gave the harmonic vibrations. That used x2c-TZVPPall on C and H, and the energies' basis on other atoms.", "energies": "Single points on those structures, each with a search for lower electronic states, in x2c-TZVPPall (quadruple zeta from K on) with added diffuse functions, and with no counterpoise correction. Open shells are unrestricted, and so is a singlet where that lowers it. Each species has the spin that is lowest in ωB97M-V, which is the main method. ωB97M(2) is a double hybrid. Its second-order term can fail badly for a partly filled d shell, above all in the first row.", "CCSD(T)": "On restricted Hartree–Fock orbitals, in x2c-TZVPPall, plus MP2's change on going to x2c-QZVPPall with added diffuse functions. Hf to Hg instead have cc-pwCVTZ-PP and cc-pwCVQZ-PP, with core potentials. The valence is correlated, with any shells just under it, and the rest is frozen. It isn't extrapolated to a complete basis.", "thermal_terms": "An ideal gas at 1 bar, of rigid rotors with PBE0-D3(BJ)'s unscaled harmonic vibrations. The entropy of modes under about 100 cm⁻¹ is damped by Grimme's formula. Only one conformer counts, so entropies and free energies of floppy molecules are rough. All the methods share these terms, and the spin–orbit shift.", "charges_and_bond_orders": "Intrinsic charges and spin populations come from the DFT code's own form of intrinsic atomic orbitals, and bond orders are Wiberg–Mayer indices in similar orbitals.", "spin_orbit_coupling": "Its shift is that of self-consistent two-component PBE0, in a triple-zeta basis with spin–orbit core potentials on heavy atoms. A light degenerate radical has its first-order lowering instead, and a free F, Cl or Br atom has its hydride's shift plus that lowering (an atom's from the DFT code's built-in PBE atom)."}, "check_against_measurements": "This reaction counts as unchecked, as the check had too few cases like it. On 30 measured transition metals' bond enthalpies (nearly all to F, Cl or methyl, and none of them to Zr or Hf), ωB97M-V is off by a mean of 18 kJ/mol (4.8%), and passes the marks that were set beforehand.", "check_of_the_search": "Of 139 random reactions that were searched again, with 2.5 times the effort and other random starts, 0 of 263 species and 2 of 32 saddles came out over 4 kJ/mol lower. The largest fall in a barrier was 41 kJ/mol (13%). The reaction enthalpies moved by a mean of 0.1 kJ/mol (0.04%). That leaves out 1 whose repeat hadn't ended.", "doubts": ["Some of these results are doubtful; see the notes after them."], "products_less_reactants": {"enthalpy_at_298_K_kJ_per_mol": {"ωB97M-V": 509.1, "PBE0-D3(BJ)": 505.3, "r²SCAN-D4": 502.2, "ωB97M(2)": 520.1, "CCSD(T)": 517.5}, "agreement": "The 5 values agree on its sign. They span 18 kJ/mol, or 4% of ωB97M-V's.", "its_parts_kJ_per_mol": {"ωB97M-V electronic energy": 524.8, "spin–orbit shift": -9.2, "PBE0-D3(BJ) zero-point energy": -9.0, "heating to 298 K": 2.6}, "PBE0-D3(BJ)_entropy_at_298_K_J_per_mol_K": 136, "ωB97M-V_Gibbs_energy_at_1_bar_kJ_per_mol": {"298 K": 469, "500 K": 442, "700 K": 416}, "D3(BJ)_dispersion's_part_of_PBE0's_value_kJ_per_mol": 2.7}, "the_broken_bond_in_PBE0-D3(BJ)": {"ligand": "OH", "distances_Å": {"Ta–O": 1.855}, "bond_order": 1.11, "relaxed_force_constant_N_per_m": 418, "ligand's_intrinsic_charge_e": -0.33, "ligand's_Bader_charge_e": -0.64, "electronic_energy_to_part_the_unrelaxed_fragments_kJ_per_mol": 566, "their_relaxation_afterwards_kJ_per_mol": {"the rest": -45, "the ligand": -1}}, "ceilings_on_the_rate": {"method": "A rough ceiling, as no path was searched: the equilibrium constant, times the rate at which the two products would rejoin if every collision of hard spheres 5 Å across did so, and at most kT/h. A barrier to rejoining, a change of spin or the need to line up makes the real rate lower, perhaps by powers of ten. It's the forward rate alone, in the high-pressure limit, so a small molecule at a reactor's pressure can be far slower, and a surface far faster. The rates aren't checked against measurements, and an error of 10 kJ/mol changes one 8-fold at 300 °C. The methods share their entropies, whose error can be tenfold too, and isn't in the spread.", "200 °C": {"log10_of_the_rate_per_s": {"ωB97M-V": -39.2, "PBE0-D3(BJ)": -38.8, "r²SCAN-D4": -38.4, "ωB97M(2)": -40.4, "CCSD(T)": -40.1}, "spread_across_methods_in_powers_of_ten": 2.0, "in_ωB97M-V": {"set_by": "the products' parting", "ΔH_kJ_per_mol": 508, "log10_of_the_prefactor_of_exp(−ΔH/RT)_per_s": 16.9}}, "300 °C": {"log10_of_the_rate_per_s": {"ωB97M-V": -29.5, "PBE0-D3(BJ)": -29.1, "r²SCAN-D4": -28.8, "ωB97M(2)": -30.5, "CCSD(T)": -30.2}, "spread_across_methods_in_powers_of_ten": 1.6, "in_ωB97M-V": {"set_by": "the products' parting", "ΔH_kJ_per_mol": 507, "log10_of_the_prefactor_of_exp(−ΔH/RT)_per_s": 16.7}}, "400 °C": {"log10_of_the_rate_per_s": {"ωB97M-V": -22.7, "PBE0-D3(BJ)": -22.4, "r²SCAN-D4": -22.1, "ωB97M(2)": -23.5, "CCSD(T)": -23.3}, "spread_across_methods_in_powers_of_ten": 1.4, "in_ωB97M-V": {"set_by": "the products' parting", "ΔH_kJ_per_mol": 506, "log10_of_the_prefactor_of_exp(−ΔH/RT)_per_s": 16.6}}}, "species": [{"species": "Ta(OH)3", "name": "trihydroxotantalum", "formula": "H3O3Ta", "spin": "singlet", "spins_tried": ["singlet", "triplet"], "starts_relaxed": {"by the learned potential": 66, "by DFT, until clearly higher": 10}, "in_PBE0-D3(BJ)": {"bonds_to_the_centre": [{"ligand": "OH", "count": 3, "distances_Å": {"Ta–O": 1.854}, "bond_order": 1.11, "relaxed_force_constant_N_per_m": 419, "ligand's_intrinsic_charge_e": -0.33}], "angles_degrees": {"O–Ta–O": [120]}, "centre's_charge_e": {"intrinsic": 0.99, "Bader": 1.91}, "dipole_moment_D": 0.01, "highest_filled_level_eV": -4.44, "orbital_gap_eV": 4.02, "zero_point_energy_kJ_per_mol": 98.8, "entropy_at_298_K_J_per_mol_K": 348, "strongest_harmonic_infrared_bands_[cm⁻¹,km/mol]": [[124, 112], [282, 102], [373, 456], [752, 229], [3987, 783]], "atoms_Å": "Ta 0.000 0.000 0.000; O -0.107 -1.189 1.418; H -0.504 -1.351 2.270; O 1.079 -0.388 -1.457; H 1.678 -1.027 -1.834; O -0.972 1.579 0.038; H -1.172 2.377 -0.444"}}, {"species": "Ta(OH)2", "name": "dihydroxotantalum", "formula": "H2O2Ta", "spin": "doublet", "⟨S²⟩_in_ωB97M-V": 0.872, "spins_tried": ["doublet", "quartet"], "electronic_energies_of_other_low_spins_over_this_one_kJ_per_mol": {"quartet": {"ωB97M-V": 20.5, "PBE0-D3(BJ)": -8.7, "r²SCAN-D4": -1.7, "ωB97M(2)": 4.7}}, "starts_relaxed": {"by the learned potential": 66, "by DFT, until clearly higher": 10}, "in_PBE0-D3(BJ)": {"bonds_to_the_centre": [{"ligand": "OH", "count": 2, "distances_Å": {"Ta–O": 1.863}, "bond_order": 1.08, "relaxed_force_constant_N_per_m": 469, "ligand's_intrinsic_charge_e": -0.35}], "angles_degrees": {"O–Ta–O": [165]}, "centre's_charge_e": {"intrinsic": 0.7, "Bader": 1.32}, "centre's_intrinsic_spin_population": 1.03, "dipole_moment_D": 1.31, "highest_filled_level_eV": -5.1, "orbital_gap_eV": 3.32, "zero_point_energy_kJ_per_mol": 67.2, "entropy_at_298_K_J_per_mol_K": 300, "strongest_harmonic_infrared_bands_[cm⁻¹,km/mol]": [[356, 168], [419, 87], [458, 92], [714, 218], [4015, 520]], "atoms_Å": "Ta 0.000 0.000 0.000; O 1.786 -0.205 0.489; H 2.571 -0.453 0.965; O -1.861 -0.048 -0.077; H -2.772 -0.223 0.136"}}, {"species": "OH", "name": "hydroxyl radical", "formula": "HO", "smiles": "[OH]", "spin": "doublet", "⟨S²⟩_in_ωB97M-V": 0.753}], "notes_on_the_results": {"doubts": ["In ωB97M-V, Ta(OH)2 is a mixture of spins (⟨S²⟩ is 0.87, against 0.75 for a pure doublet), and its energy isn't corrected for that.", "The methods disagree on the spin of Ta(OH)2: the quartet is lower in PBE0-D3(BJ) and r²SCAN-D4. Every value is for the doublet."]}, "run_times": ["search over shapes, conformers and spins, with the learned potential OrbMol-v2, 3 runs (2 to 7 atoms): 14 to 64 s each on 4 vCPUs (AMD EPYC, Intel Xeon).", "PBE0-D3(BJ) relaxations and vibrations, in the DFT code, 3 runs (2 to 7 atoms): 5 to 3,707 s each on 4 vCPUs (AMD EPYC).", "single points in four functionals, with PBE0's charges and bond orders, in the DFT code, 4 runs (2 to 7 atoms): 8 to 379 s each on 4 vCPUs (AMD EPYC).", "PBE0 single points without and with spin–orbit coupling, in the DFT code, 3 runs (2 to 7 atoms): 4 to 60 s each on 4 vCPUs (AMD EPYC).", "CCSD(T) in a triple-zeta basis, and MP2 in a quadruple-zeta one, in the DFT code, 2 runs (5 to 7 atoms): 63 to 174 s each on 8 vCPUs (AMD EPYC).", "CCSD(T) in a triple-zeta basis, and MP2 in a quadruple-zeta one, in the DFT code (2 atoms): 3 s on 4 vCPUs (AMD EPYC).", "PBE0-D3(BJ) single points of the two unrelaxed fragments, in the DFT code (5 atoms): 16 s on 4 vCPUs (AMD EPYC)."]}